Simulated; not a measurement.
{"formula": "TlTaOI4", "space_group": "C2", "property": "orbital make-up of the electronic states", "method": {"name": "r²SCAN+rVV10, with Löwdin's projections of the states", "program": "our DFT code", "known_error": "In our tests on 61 crystals, our DFT code and VASP agreed within 0.05 eV on a centre and 1 point on a share nine times in ten, but another choice of orbitals often changes a share by 10 to 60% of itself, and typically moves a centre by 0.1 eV, or by 0.3 for an early metal's d and 0.7 for a metal's p."}, "notes": ["Our DFT code projects the states on free atoms' orbitals, made orthogonal by Löwdin's method, and our own script averages over energy, so counts and shares are approximate.", "A shell's centre is the mean energy of the middle 80% of its filled states, over all its element's atoms, and its marks are the means around their 10% and 90% points. Its count includes its share of the bonds, so a formally empty shell has one too.", "What a shell has below the lowest energy that is counted, as in the 2s bands of N, O and F, is left out, so its count can be short.", "Energies are from the valence-band top, and states are counted down to −12 eV, or −17 for Tl 6s. A shell may have gaps between its marks, so its centre is a mean and needn't be a level. Weight in a distant band can pull a mark far out, and the centre too.", "The shares of the highest filled and the lowest empty state are means over any states that are degenerate with them. Those within 0.3 eV can differ, since a flatter band nearby can outweigh that state.", "The rest of the states lies in shells that aren't named, such as most elements' outer s, or in no orbital, as between the atoms. Most metals' empty p shells aren't projected on, so their neighbours' counts and shares take in part of that weight.", "These states are calculated without spin–orbit coupling, which would split I 5p, Ta 5d and Tl 6p.", "The remaining notes are on the crystal's structure and ground state.", "With spin–orbit coupling a gap in r²SCAN+rVV10 is usually too narrow, so it needn't be nearer the real one than the gap without."], "caution": "The crystal's structure or ground state is in some doubt; see the notes after the results.", "structure": {"cell": {"a": 14.495, "b": 3.924, "c": 8.207, "beta": 106.79}, "sites": [["Tl", "2a", 0, 0, 0], ["Ta", "2b", 0, 0.5295, 0.5], ["O", "2b", 0, 0.0026, 0.5], ["I", "4c", 0.1405, 0.497, 0.3327], ["I", "4c", 0.1439, 0.4977, 0.8088]], "relaxed_in": "r²SCAN+rVV10", "starting_structure": "a calculated one, made by putting other elements into a structure from the Materials Project or the Crystallography Open Database and relaxing it with the learned potential PET-OMat"}, "values": {"filled_shells": {"Tl 6s": {"electrons_per_atom": 1.9, "centre_eV": -4.28, "lower_mark_eV": -5.6, "upper_mark_eV": -0.9}, "Tl 6p": {"electrons_per_atom": 0.8, "centre_eV": -2.49, "lower_mark_eV": -4.5, "upper_mark_eV": -1.1}, "Ta 5d": {"electrons_per_atom": 2.9, "centre_eV": -3.55, "lower_mark_eV": -5.7, "upper_mark_eV": -1.3}, "O 2p": {"electrons_per_atom": 4.8, "centre_eV": -4.26, "lower_mark_eV": -6.3, "upper_mark_eV": -2.0}, "I 5p": {"electrons_per_atom": 5.2, "centre_eV": -1.95, "lower_mark_eV": -3.9, "upper_mark_eV": -0.6}}, "shares_within_0.3_eV_of_the_valence_band_top_percent": {"I 5p": 89, "Tl 6s": 7, "Ta 5d": 2, "O 2p": 1, "the rest": 1}, "shares_within_0.3_eV_of_the_conduction_band_bottom_percent": {"Ta 5d": 70, "Tl 6p": 14, "I 5p": 12, "Tl 6s": 1, "the rest": 3}, "shares_of_the_highest_filled_state_percent": {"I 5p": 77, "Tl 6s": 22, "the rest": 1}, "shares_of_the_lowest_empty_state_percent": {"Ta 5d": 73, "Tl 6p": 20, "I 5p": 5, "the rest": 3}}, "ground_state": {"method": "r²SCAN+rVV10", "program": "our DFT code", "energy_above_hull_meV_per_atom": 0, "magnetic_order": "none"}, "notes_on_the_results": {"notes": ["The remaining notes are on the crystal's structure and ground state.", "At its size, the gap in r²SCAN+rVV10 is typically 20 to 40% too narrow, by our tests, and can be under half the real one."]}, "run_times": {"this_property": ["Our DFT code, r²SCAN+rVV10 single point with density of states (7 atoms, 256 k-points, 1,575-point k-mesh for the density of states): 99 s on 16 vCPUs (Intel Xeon)."]}}